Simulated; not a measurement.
{"material": "amorphous Ga₀.₆Hf₀.₄O₁.₂₄N₀.₃₁ on GaN", "family": "amorphous insulators on GaN and silicon carbide", "design": {"channel": "GaN", "host": "Ga", "guest": "Hf", "share": 0.4, "nitrogen": 0.2}, "what": "one periodic stack of amorphous Ga₀.₆Hf₀.₄O₁.₂₄N₀.₃₁ and GaN(0001), with two interfaces", "formula": "Ga148Hf19H18N136O65", "method": "Quenched from the melt with the learned potential PET-MAD, and partly relaxed in r²SCAN with the channel's inner planes held. The barriers use this stack's line-up, HSE06 edges for the channel, and dielectric-dependent PBE0 edges for the vibrating glass. The channel is two mirrored halves, whose backs are capped with hydrogen and face each other across a gap.", "check_against_measurements": {"summary": "Barriers for holes were compared with 18 photoemission values from three groups, mostly of simple oxides on GaN. A change of insulator within one group's values was 0.63 eV off, against 1.03 eV for predicting no change, but among the metal oxides alone it was hardly better than predicting no change. Barriers for electrons failed the same check (1.6 eV off, no better than no change), and oxynitrides, the interface's own dipole and the other properties are unchecked.", "properties": {"barrier for holes": {"bar": "missed, with an error in a change of 0.63 eV, where 0.5 was allowed and predicting no change gives 1.03", "least_change_taken_as_resolved": "0.65 eV"}}, "failed": {"barrier for electrons": "an error in a change of 1.63 eV, against a bar of 0.50 and 1.60 for predicting no change"}}, "known_limit": "Against 12 measured cases on GaN and SiC, ten of this method's conduction edges were within about 0.8 eV, as often high as low. MgO's was about 3 eV too low, and that of an oxide of Al and Ti 1.5 eV too high. So a change in the barrier for electrons between insulators was no better than predicting none.", "caveats": ["By our own rule, a cell is partly crystallised if its cations' strongest Bragg peak is over half a perfect crystal's. Glassy ones have 0.15 to 0.4 of it, and some lie between.", "The hybrid's gaps of these glasses can miss those of real films by about 2 eV either way. Silica's is 9.9 eV against a measured 8.9 (Afanas'ev and Stesmans, 2000), and MgO's barriers on GaN are 2.3 eV for holes and 0.1 for electrons, against a measured 1.2 and 2.8 (Supardan and colleagues, 2019)."], "against_photoemission": "This very pair wasn't compared. In the check's Ga₂O₃ on GaN, the insulator's conduction edge over the channel's valence edge is 0.38 eV below one group's measured value, and the barrier for holes is within 0.1 eV of one group's measured value. Nitrogen moves the valence edge, and this design may miss by another amount.", "quench_ps": 13.8, "partly_crystallised": false, "strongest_bragg_peak_of_the_cations": 0.399, "barriers_ev": {"electrons": 0.582, "holes": 0.901}, "r2scan_gap_at_one_k_point_ev": 2.099, "largest_force_left_ev_angstrom": 0.101, "structure_from_learned_potential": {"lattice_angstrom": [[9.567, 5.524, 0.0], [-9.567, 5.524, 0.0], [0.0, 0.0, 46.364]], "sites_fractional": [["Ga", 0.9998, 0.4981, 0.6051], ["Ga", 0.1669, 0.8326, 0.6046], ["Ga", 0.9951, 0.996, 0.6069], ["Ga", 0.1656, 0.3326, 0.6043], ["Ga", 0.3329, 0.6698, 0.607], ["Ga", 0.3321, 0.1668, 0.6041], ["Ga", 0.5027, 0.5028, 0.6039], ["Ga", 0.6671, 0.8355, 0.6018], ["Ga", 0.4987, 0.003, 0.6075], ["Ga", 0.6652, 0.3344, 0.6053], ["Ga", 0.8304, 0.6639, 0.6029], ["Ga", 0.8332, 0.1667, 0.6048], ["N", 0.1667, 0.6656, 0.5916], ["N", 0.3313, 0.9995, 0.5914], ["N", 0.1614, 0.1625, 0.5921], ["N", 0.3328, 0.5025, 0.5919], ["N", 0.4969, 0.8356, 0.5918], ["N", 0.4994, 0.3344, 0.5903], ["N", 0.6671, 0.668, 0.5896], ["N", 0.8359, 0.0021, 0.5908], ["N", 0.6669, 0.1678, 0.592], ["N", 0.8338, 0.4979, 0.5912], ["N", 0.9991, 0.8335, 0.5917], ["N", 0.9999, 0.3327, 0.591], ["Ga", 0.167, 0.6663, 0.5494], ["Ga", 0.3336, 0.9999, 0.5494], ["Ga", 0.1657, 0.1656, 0.5495], ["Ga", 0.3333, 0.5009, 0.5495], ["Ga", 0.4985, 0.8338, 0.5495], ["Ga", 0.5003, 0.3335, 0.5488], ["Ga", 0.6665, 0.6665, 0.5481], ["Ga", 0.8347, 0.0009, 0.5489], ["Ga", 0.6663, 0.1665, 0.5497], ["Ga", 0.8334, 0.499, 0.549], ["Ga", 0.0003, 0.8342, 0.5493], ["Ga", 0.9999, 0.3331, 0.5491], ["N", 0.0, 0.5, 0.5353], ["N", 0.1667, 0.8333, 0.5353], ["N", 0.0, 0.0, 0.5353], ["N", 0.1667, 0.3333, 0.5353], ["N", 0.3333, 0.6667, 0.5353], ["N", 0.3333, 0.1667, 0.5353], ["N", 0.5, 0.5, 0.5353], ["N", 0.6667, 0.8333, 0.5353], ["N", 0.5, 0.0, 0.5353], ["N", 0.6667, 0.3333, 0.5353], ["N", 0.8333, 0.6667, 0.5353], ["N", 0.8333, 0.1667, 0.5353], ["Ga", 0.0, 0.5, 0.4931], ["Ga", 0.1667, 0.8333, 0.4931], ["Ga", 0.0, 0.0, 0.4931], ["Ga", 0.1667, 0.3333, 0.4931], ["Ga", 0.3333, 0.6667, 0.4931], ["Ga", 0.3333, 0.1667, 0.4931], ["Ga", 0.5, 0.5, 0.4931], ["Ga", 0.6667, 0.8333, 0.4931], ["Ga", 0.5, 0.0, 0.4931], ["Ga", 0.6667, 0.3333, 0.4931], ["Ga", 0.8333, 0.6667, 0.4931], ["Ga", 0.8333, 0.1667, 0.4931], ["N", 0.1667, 0.6667, 0.4793], ["N", 0.3333, 1.0, 0.4793], ["N", 0.1667, 0.1667, 0.4793], ["N", 0.3333, 0.5, 0.4793], ["N", 0.5, 0.8333, 0.4793], ["N", 0.5, 0.3333, 0.4793], ["N", 0.6667, 0.6667, 0.4793], ["N", 0.8333, 1.0, 0.4793], ["N", 0.6667, 0.1667, 0.4793], ["N", 0.8333, 0.5, 0.4793], ["N", 0.0, 0.8333, 0.4793], ["N", 1.0, 0.3333, 0.4793], ["Ga", 0.1667, 0.6667, 0.4371], ["Ga", 0.3333, 1.0, 0.4371], ["Ga", 0.1667, 0.1667, 0.4371], ["Ga", 0.3333, 0.5, 0.4371], ["Ga", 0.5, 0.8333, 0.4371], ["Ga", 0.5, 0.3333, 0.4371], ["Ga", 0.6667, 0.6667, 0.4371], ["Ga", 0.8333, 1.0, 0.4371], ["Ga", 0.6667, 0.1667, 0.4371], ["Ga", 0.8333, 0.5, 0.4371], ["Ga", 0.0, 0.8333, 0.4371], ["Ga", 1.0, 0.3333, 0.4371], ["N", 0.0, 0.5, 0.4233], ["N", 0.1667, 0.8333, 0.4233], ["N", 0.0, 0.0, 0.4233], ["N", 0.1667, 0.3333, 0.4233], ["N", 0.3333, 0.6667, 0.4233], ["N", 0.3333, 0.1667, 0.4233], ["N", 0.5, 0.5, 0.4233], ["N", 0.6667, 0.8333, 0.4233], ["N", 0.5, 0.0, 0.4233], ["N", 0.6667, 0.3333, 0.4233], ["N", 0.8333, 0.6667, 0.4233], ["N", 0.8333, 0.1667, 0.4233], ["Ga", 0.0, 0.5, 0.3811], ["Ga", 0.1667, 0.8333, 0.3811], ["Ga", 0.0, 0.0, 0.3811], ["Ga", 0.1667, 0.3333, 0.3811], ["Ga", 0.3333, 0.6667, 0.3811], ["Ga", 0.3333, 0.1667, 0.3811], ["Ga", 0.5, 0.5, 0.3811], ["Ga", 0.6667, 0.8333, 0.3811], ["Ga", 0.5, 0.0, 0.3811], ["Ga", 0.6667, 0.3333, 0.3811], ["Ga", 0.8333, 0.6667, 0.3811], ["Ga", 0.8333, 0.1667, 0.3811], ["N", 0.1667, 0.6667, 0.3673], ["N", 0.3333, 1.0, 0.3673], ["N", 0.1667, 0.1667, 0.3673], ["N", 0.3333, 0.5, 0.3673], ["N", 0.5, 0.8333, 0.3673], ["N", 0.5, 0.3333, 0.3673], ["N", 0.6667, 0.6667, 0.3673], ["N", 0.8333, 1.0, 0.3673], ["N", 0.6667, 0.1667, 0.3673], ["N", 0.8333, 0.5, 0.3673], ["N", 0.0, 0.8333, 0.3673], ["N", 1.0, 0.3333, 0.3673], ["H", 0.3333, 1.0, 0.3453], ["H", 0.1667, 0.1667, 0.3453], ["H", 0.3333, 0.5, 0.3453], ["H", 0.5, 0.8333, 0.3453], ["H", 0.6667, 0.6667, 0.3453], ["H", 0.6667, 0.1667, 0.3453], ["H", 0.8333, 0.5, 0.3453], ["H", 0.0, 0.8333, 0.3453], ["H", 1.0, 0.3333, 0.3453], ["Ga", 0.0049, 0.5023, 0.0011], ["Ga", 0.1723, 0.8363, 0.9997], ["Ga", 0.0008, 0.9972, 0.0017], ["Ga", 0.1683, 0.3324, 0.9982], ["Ga", 0.336, 0.6675, 0.0013], ["Ga", 0.3338, 0.1653, 0.0], ["Ga", 0.503, 0.5012, 0.0019], ["Ga", 0.6681, 0.8319, 0.9996], ["Ga", 0.5053, 0.0057, 0.9973], ["Ga", 0.6707, 0.3352, 0.002], ["Ga", 0.831, 0.6641, 0.9962], ["Ga", 0.8379, 0.1653, 0.9988], ["N", 0.1704, 0.6694, 0.0144], ["N", 0.3388, 0.0018, 0.0135], ["N", 0.1678, 0.1656, 0.0135], ["N", 0.3353, 0.4995, 0.0142], ["N", 0.503, 0.8379, 0.0126], ["N", 0.5, 0.3325, 0.0143], ["N", 0.6702, 0.6665, 0.0135], ["N", 0.8345, 0.9994, 0.0142], ["N", 0.671, 0.1661, 0.0135], ["N", 0.8377, 0.5045, 0.0138], ["N", 0.9995, 0.8281, 0.0131], ["N", 0.0018, 0.3329, 0.0135], ["Ga", 0.167, 0.6672, 0.0562], ["Ga", 0.3346, 0.0003, 0.0557], ["Ga", 0.167, 0.167, 0.0558], ["Ga", 0.3331, 0.4995, 0.0561], ["Ga", 0.5009, 0.8348, 0.0554], ["Ga", 0.4997, 0.3329, 0.0563], ["Ga", 0.6682, 0.667, 0.0558], ["Ga", 0.8334, 0.0004, 0.056], ["Ga", 0.6672, 0.1658, 0.0557], ["Ga", 0.8344, 0.5017, 0.0558], ["Ga", 0.9994, 0.8315, 0.0554], ["Ga", 0.0001, 0.3328, 0.0556], ["N", 0.0, 0.5, 0.0698], ["N", 0.1667, 0.8333, 0.0698], ["N", 0.0, 0.0, 0.0698], ["N", 0.1667, 0.3333, 0.0698], ["N", 0.3333, 0.6667, 0.0698], ["N", 0.3333, 0.1667, 0.0698], ["N", 0.5, 0.5, 0.0698], ["N", 0.6667, 0.8333, 0.0698], ["N", 0.5, 0.0, 0.0698], ["N", 0.6667, 0.3333, 0.0698], ["N", 0.8333, 0.6667, 0.0698], ["N", 0.8333, 0.1667, 0.0698], ["Ga", 0.0, 0.5, 0.112], ["Ga", 0.1667, 0.8333, 0.112], ["Ga", 0.0, 0.0, 0.112], ["Ga", 0.1667, 0.3333, 0.112], ["Ga", 0.3333, 0.6667, 0.112], ["Ga", 0.3333, 0.1667, 0.112], ["Ga", 0.5, 0.5, 0.112], ["Ga", 0.6667, 0.8333, 0.112], ["Ga", 0.5, 0.0, 0.112], ["Ga", 0.6667, 0.3333, 0.112], ["Ga", 0.8333, 0.6667, 0.112], ["Ga", 0.8333, 0.1667, 0.112], ["N", 0.1667, 0.6667, 0.1258], ["N", 0.3333, 1.0, 0.1258], ["N", 0.1667, 0.1667, 0.1258], ["N", 0.3333, 0.5, 0.1258], ["N", 0.5, 0.8333, 0.1258], ["N", 0.5, 0.3333, 0.1258], ["N", 0.6667, 0.6667, 0.1258], ["N", 0.8333, 1.0, 0.1258], ["N", 0.6667, 0.1667, 0.1258], ["N", 0.8333, 0.5, 0.1258], ["N", 0.0, 0.8333, 0.1258], ["N", 1.0, 0.3333, 0.1258], ["Ga", 0.1667, 0.6667, 0.1681], ["Ga", 0.3333, 1.0, 0.1681], ["Ga", 0.1667, 0.1667, 0.1681], ["Ga", 0.3333, 0.5, 0.1681], ["Ga", 0.5, 0.8333, 0.1681], ["Ga", 0.5, 0.3333, 0.1681], ["Ga", 0.6667, 0.6667, 0.1681], ["Ga", 0.8333, 1.0, 0.1681], ["Ga", 0.6667, 0.1667, 0.1681], ["Ga", 0.8333, 0.5, 0.1681], ["Ga", 0.0, 0.8333, 0.1681], ["Ga", 1.0, 0.3333, 0.1681], ["N", 0.0, 0.5, 0.1819], ["N", 0.1667, 0.8333, 0.1819], ["N", 0.0, 0.0, 0.1819], ["N", 0.1667, 0.3333, 0.1819], ["N", 0.3333, 0.6667, 0.1819], ["N", 0.3333, 0.1667, 0.1819], ["N", 0.5, 0.5, 0.1819], ["N", 0.6667, 0.8333, 0.1819], ["N", 0.5, 0.0, 0.1819], ["N", 0.6667, 0.3333, 0.1819], ["N", 0.8333, 0.6667, 0.1819], ["N", 0.8333, 0.1667, 0.1819], ["Ga", 0.0, 0.5, 0.2241], ["Ga", 0.1667, 0.8333, 0.2241], ["Ga", 0.0, 0.0, 0.2241], ["Ga", 0.1667, 0.3333, 0.2241], ["Ga", 0.3333, 0.6667, 0.2241], ["Ga", 0.3333, 0.1667, 0.2241], ["Ga", 0.5, 0.5, 0.2241], ["Ga", 0.6667, 0.8333, 0.2241], ["Ga", 0.5, 0.0, 0.2241], ["Ga", 0.6667, 0.3333, 0.2241], ["Ga", 0.8333, 0.6667, 0.2241], ["Ga", 0.8333, 0.1667, 0.2241], ["N", 0.1667, 0.6667, 0.2379], ["N", 0.3333, 1.0, 0.2379], ["N", 0.1667, 0.1667, 0.2379], ["N", 0.3333, 0.5, 0.2379], ["N", 0.5, 0.8333, 0.2379], ["N", 0.5, 0.3333, 0.2379], ["N", 0.6667, 0.6667, 0.2379], ["N", 0.8333, 1.0, 0.2379], ["N", 0.6667, 0.1667, 0.2379], ["N", 0.8333, 0.5, 0.2379], ["N", 0.0, 0.8333, 0.2379], ["N", 1.0, 0.3333, 0.2379], ["H", 0.3333, 1.0, 0.2599], ["H", 0.1667, 0.1667, 0.2599], ["H", 0.3333, 0.5, 0.2599], ["H", 0.5, 0.8333, 0.2599], ["H", 0.6667, 0.6667, 0.2599], ["H", 0.6667, 0.1667, 0.2599], ["H", 0.8333, 0.5, 0.2599], ["H", 0.0, 0.8333, 0.2599], ["H", 1.0, 0.3333, 0.2599], ["O", 0.1218, 0.8894, 0.7633], ["O", 0.5752, 0.1501, 0.701], ["O", 0.6693, 0.6664, 0.6895], ["O", 0.3385, 0.6873, 0.6486], ["Ga", 0.0156, 0.3235, 0.6643], ["O", 0.4382, 0.5742, 0.9112], ["N", 0.2993, 0.6737, 0.8602], ["O", 0.375, 0.5273, 0.69], ["Ga", 0.9657, 0.043, 0.8298], ["O", 0.344, 0.1905, 0.6434], ["N", 0.8369, 0.1566, 0.9565], ["O", 0.7402, 0.4675, 0.699], ["O", 0.6803, 0.8265, 0.9605], ["Hf", 0.6503, 0.6478, 0.919], ["Ga", 0.4233, 0.6695, 0.8306], ["Hf", 0.633, 0.48, 0.8478], ["Hf", 0.4932, 0.1031, 0.7697], ["Ga", 0.0371, 0.2271, 0.7266], ["Ga", 0.2763, 0.5553, 0.7192], ["Ga", 0.8414, 0.4938, 0.9425], ["Hf", 0.1641, 0.7414, 0.7528], ["O", 0.5347, 0.3733, 0.9093], ["Ga", 0.6321, 0.0291, 0.7117], ["O", 0.9627, 0.9558, 0.6491], ["Hf", 0.1503, 0.6505, 0.672], ["O", 0.1034, 0.4636, 0.6937], ["O", 0.6516, 0.3449, 0.6452], ["N", 0.4664, 0.2715, 0.751], ["Hf", 0.1312, 0.0898, 0.886], ["N", 0.3205, 0.0662, 0.8976], ["Hf", 0.6895, 0.7609, 0.7283], ["O", 0.7341, 0.8416, 0.9072], ["O", 0.5169, 0.0447, 0.956], ["Ga", 0.2922, 0.2566, 0.7535], ["O", 0.2273, 0.3345, 0.8745], ["Ga", 0.5916, 0.3153, 0.7176], ["O", 0.3471, 0.0712, 0.7983], ["O", 0.3731, 0.8907, 0.7588], ["O", 0.308, 0.3458, 0.7884], ["Ga", 0.8625, 0.6265, 0.7206], ["O", 0.4467, 0.2997, 0.8497], ["O", 0.9636, 0.1698, 0.6917], ["Ga", 0.5002, 0.1794, 0.6618], ["O", 0.4763, 0.5385, 0.842], ["O", 0.0492, 0.6847, 0.9058], ["Ga", 0.6202, 0.4376, 0.7709], ["O", 0.6911, 0.588, 0.7463], ["N", 0.8431, 0.3554, 0.9167], ["N", 0.7382, 0.6186, 0.8825], ["O", 0.6732, 0.85, 0.6412], ["O", 0.4599, 0.2973, 0.6895], ["O", 0.0783, 0.2388, 0.8154], ["O", 0.1473, 0.8277, 0.8502], ["Hf", 0.0999, 0.5915, 0.8336], ["Hf", 0.9485, 0.7481, 0.8775], ["N", 0.6786, 0.9072, 0.6956], ["Ga", 0.9362, 0.2797, 0.8263], ["O", 0.4947, 0.9835, 0.8561], ["O", 0.9634, 0.5785, 0.7466], ["O", 0.8998, 0.8151, 0.726], ["Ga", 0.3412, 0.0079, 0.938], ["Ga", 0.2924, 0.526, 0.8841], ["O", 0.0123, 0.5196, 0.9606], ["N", 0.832, 0.6597, 0.952], ["N", 0.173, 0.3436, 0.958], ["O", 0.2455, 0.5124, 0.8176], ["Ga", 0.8887, 0.4046, 0.7661], ["Hf", 0.6958, 0.9829, 0.7894], ["O", 0.1025, 0.1188, 0.7458], ["O", 0.3515, 0.1695, 0.9595], ["Ga", 0.4874, 0.2262, 0.8833], ["O", 0.9992, 0.1446, 0.9091], ["Ga", 0.8489, 0.4008, 0.8776], ["N", 0.9851, 0.4328, 0.8009], ["Ga", 0.0111, 0.8266, 0.9453], ["Ga", 0.8239, 0.0021, 0.6657], ["O", 0.0055, 0.704, 0.6905], ["Ga", 0.6777, 0.5147, 0.6642], ["Hf", 0.2935, 0.33, 0.834], ["O", 0.2451, 0.7137, 0.7118], ["O", 0.2247, 0.3745, 0.7366], ["Hf", 0.3228, 0.8717, 0.8754], ["O", 0.9966, 0.392, 0.8587], ["O", 0.7941, 0.9184, 0.7612], ["O", 0.6208, 0.1225, 0.8013], ["O", 0.5007, 0.4951, 0.9603], ["N", 0.6682, 0.2924, 0.861], ["N", 0.8066, 0.0848, 0.8275], ["O", 0.9841, 0.9708, 0.9617], ["Ga", 0.6997, 0.2026, 0.9445], ["O", 0.4925, 0.026, 0.6461], ["O", 0.8612, 0.1658, 0.6445], ["Hf", 0.1845, 0.679, 0.9353], ["O", 0.9909, 0.9419, 0.8006], ["O", 0.1845, 0.1116, 0.8421], ["O", 0.1707, 0.3274, 0.6451], ["O", 0.9216, 0.5745, 0.8528], ["O", 0.4817, 0.6947, 0.7362], ["O", 0.1538, 0.7334, 0.7995], ["Hf", 0.0176, 0.313, 0.9304], ["Ga", 0.4248, 0.7532, 0.7677], ["N", 0.1835, 0.8502, 0.9584], ["O", 0.7049, 0.3283, 0.7567], ["Hf", 0.1522, 0.4001, 0.7816], ["O", 0.8285, 0.6525, 0.6429], ["O", 0.0298, 0.9091, 0.9094], ["N", 0.5164, 0.5229, 0.6447], ["O", 0.3501, 0.8387, 0.9158], ["O", 0.1393, 0.8029, 0.6442], ["O", 0.6362, 0.0415, 0.7513], ["Hf", 0.1642, 0.9256, 0.8099], ["Ga", 0.9785, 0.9348, 0.7584], ["O", 0.3264, 0.6537, 0.9614], ["Hf", 0.8367, 0.9782, 0.9377], ["Ga", 0.9821, 0.8021, 0.6603], ["Ga", 0.6451, 0.1317, 0.8412], ["O", 0.6743, 0.494, 0.8069], ["O", 0.1648, 0.5037, 0.913], ["Hf", 0.5284, 0.7041, 0.6676], ["Hf", 0.3528, 0.364, 0.6653], ["Ga", 0.507, 0.3326, 0.9473], ["O", 0.2382, 0.5962, 0.7614], ["Ga", 0.3374, 0.5014, 0.946], ["N", 0.5278, 0.7985, 0.8015], ["N", 0.6748, 0.3458, 0.9614], ["O", 0.9661, 0.2895, 0.755], ["O", 0.019, 0.4841, 0.6448], ["O", 0.9595, 0.9365, 0.8617]]}, "structure_after_r2scan": {"lattice_angstrom": [[9.567, 5.524, 0.0], [-9.567, 5.524, 0.0], [0.0, 0.0, 46.364]], "sites_fractional": [["Ga", 0.9996, 0.4975, 0.6054], ["Ga", 0.1666, 0.832, 0.6049], ["Ga", 0.9948, 0.9955, 0.6071], ["Ga", 0.1655, 0.3321, 0.6046], ["Ga", 0.3329, 0.6695, 0.6072], ["Ga", 0.332, 0.1665, 0.6044], ["Ga", 0.5026, 0.5022, 0.6044], ["Ga", 0.6667, 0.8348, 0.6022], ["Ga", 0.4986, 0.0027, 0.6077], ["Ga", 0.6649, 0.3338, 0.6056], ["Ga", 0.8302, 0.6634, 0.6033], ["Ga", 0.8329, 0.1659, 0.6049], ["N", 0.1665, 0.6652, 0.5918], ["N", 0.3311, 0.9991, 0.5915], ["N", 0.1612, 0.1621, 0.5922], ["N", 0.3327, 0.5022, 0.5921], ["N", 0.497, 0.8354, 0.5919], ["N", 0.4994, 0.3341, 0.5904], ["N", 0.6671, 0.6676, 0.5899], ["N", 0.8356, 0.0014, 0.5909], ["N", 0.667, 0.1677, 0.5921], ["N", 0.8336, 0.4976, 0.5914], ["N", 0.9988, 0.833, 0.5919], ["N", 0.9998, 0.3322, 0.5911], ["Ga", 0.1671, 0.6663, 0.5495], ["Ga", 0.3335, 0.9999, 0.5495], ["Ga", 0.1655, 0.1655, 0.5496], ["Ga", 0.3334, 0.501, 0.5497], ["Ga", 0.4985, 0.8338, 0.5497], ["Ga", 0.5003, 0.3336, 0.549], ["Ga", 0.6665, 0.6664, 0.5484], ["Ga", 0.8347, 0.0008, 0.549], ["Ga", 0.6663, 0.1666, 0.5498], ["Ga", 0.8333, 0.499, 0.5492], ["Ga", 0.0002, 0.8341, 0.5494], ["Ga", 0.9999, 0.3332, 0.5492], ["N", 0.0, 0.5, 0.5353], ["N", 0.1667, 0.8333, 0.5353], ["N", 0.0, 0.0, 0.5353], ["N", 0.1667, 0.3333, 0.5353], ["N", 0.3333, 0.6667, 0.5353], ["N", 0.3333, 0.1667, 0.5353], ["N", 0.5, 0.5, 0.5353], ["N", 0.6667, 0.8333, 0.5353], ["N", 0.5, 0.0, 0.5353], ["N", 0.6667, 0.3333, 0.5353], ["N", 0.8333, 0.6667, 0.5353], ["N", 0.8333, 0.1667, 0.5353], ["Ga", 0.0, 0.5, 0.4931], ["Ga", 0.1667, 0.8333, 0.4931], ["Ga", 0.0, 0.0, 0.4931], ["Ga", 0.1667, 0.3333, 0.4931], ["Ga", 0.3333, 0.6667, 0.4931], ["Ga", 0.3333, 0.1667, 0.4931], ["Ga", 0.5, 0.5, 0.4931], ["Ga", 0.6667, 0.8333, 0.4931], ["Ga", 0.5, 0.0, 0.4931], ["Ga", 0.6667, 0.3333, 0.4931], ["Ga", 0.8333, 0.6667, 0.4931], ["Ga", 0.8333, 0.1667, 0.4931], ["N", 0.1667, 0.6667, 0.4793], ["N", 0.3333, 1.0, 0.4793], ["N", 0.1667, 0.1667, 0.4793], ["N", 0.3333, 0.5, 0.4793], ["N", 0.5, 0.8333, 0.4793], ["N", 0.5, 0.3333, 0.4793], ["N", 0.6667, 0.6667, 0.4793], ["N", 0.8333, 1.0, 0.4793], ["N", 0.6667, 0.1667, 0.4793], ["N", 0.8333, 0.5, 0.4793], ["N", 0.0, 0.8333, 0.4793], ["N", 1.0, 0.3333, 0.4793], ["Ga", 0.1667, 0.6667, 0.4371], ["Ga", 0.3333, 1.0, 0.4371], ["Ga", 0.1667, 0.1667, 0.4371], ["Ga", 0.3333, 0.5, 0.4371], ["Ga", 0.5, 0.8333, 0.4371], ["Ga", 0.5, 0.3333, 0.4371], ["Ga", 0.6667, 0.6667, 0.4371], ["Ga", 0.8333, 1.0, 0.4371], ["Ga", 0.6667, 0.1667, 0.4371], ["Ga", 0.8333, 0.5, 0.4371], ["Ga", 0.0, 0.8333, 0.4371], ["Ga", 1.0, 0.3333, 0.4371], ["N", 0.0, 0.5, 0.4233], ["N", 0.1667, 0.8333, 0.4233], ["N", 0.0, 0.0, 0.4233], ["N", 0.1667, 0.3333, 0.4233], ["N", 0.3333, 0.6667, 0.4233], ["N", 0.3333, 0.1667, 0.4233], ["N", 0.5, 0.5, 0.4233], ["N", 0.6667, 0.8333, 0.4233], ["N", 0.5, 0.0, 0.4233], ["N", 0.6667, 0.3333, 0.4233], ["N", 0.8333, 0.6667, 0.4233], ["N", 0.8333, 0.1667, 0.4233], ["Ga", 0.0, 0.5, 0.3811], ["Ga", 0.1667, 0.8333, 0.3811], ["Ga", 0.0, 0.0, 0.3811], ["Ga", 0.1667, 0.3333, 0.3811], ["Ga", 0.3333, 0.6667, 0.3811], ["Ga", 0.3333, 0.1667, 0.3811], ["Ga", 0.5, 0.5, 0.3811], ["Ga", 0.6667, 0.8333, 0.3811], ["Ga", 0.5, 0.0, 0.3811], ["Ga", 0.6667, 0.3333, 0.3811], ["Ga", 0.8333, 0.6667, 0.3811], ["Ga", 0.8333, 0.1667, 0.3811], ["N", 0.1667, 0.6667, 0.3673], ["N", 0.3333, 1.0, 0.3673], ["N", 0.1667, 0.1667, 0.3673], ["N", 0.3333, 0.5, 0.3673], ["N", 0.5, 0.8333, 0.3673], ["N", 0.5, 0.3333, 0.3673], ["N", 0.6667, 0.6667, 0.3673], ["N", 0.8333, 1.0, 0.3673], ["N", 0.6667, 0.1667, 0.3673], ["N", 0.8333, 0.5, 0.3673], ["N", 0.0, 0.8333, 0.3673], ["N", 1.0, 0.3333, 0.3673], ["H", 0.3333, 1.0, 0.3453], ["H", 0.1667, 0.1667, 0.3453], ["H", 0.3333, 0.5, 0.3453], ["H", 0.5, 0.8333, 0.3453], ["H", 0.6667, 0.6667, 0.3453], ["H", 0.6667, 0.1667, 0.3453], ["H", 0.8333, 0.5, 0.3453], ["H", 0.0, 0.8333, 0.3453], ["H", 1.0, 0.3333, 0.3453], ["Ga", 0.0023, 0.5018, 0.0015], ["Ga", 0.1705, 0.8367, 0.9999], ["Ga", 0.9991, 0.9967, 0.0016], ["Ga", 0.1661, 0.3323, 0.9983], ["Ga", 0.334, 0.6677, 0.0014], ["Ga", 0.3326, 0.1656, 0.0001], ["Ga", 0.5016, 0.5014, 0.002], ["Ga", 0.6664, 0.8319, 1.0], ["Ga", 0.5035, 0.006, 0.9972], ["Ga", 0.6694, 0.3353, 0.0019], ["Ga", 0.8283, 0.6633, 0.9963], ["Ga", 0.8359, 0.1651, 0.9988], ["N", 0.1687, 0.6694, 0.0144], ["N", 0.3378, 0.0023, 0.0135], ["N", 0.1664, 0.1655, 0.0134], ["N", 0.3339, 0.4999, 0.0142], ["N", 0.5013, 0.8382, 0.0126], ["N", 0.4989, 0.3329, 0.0144], ["N", 0.6684, 0.6665, 0.0138], ["N", 0.8335, 0.9996, 0.0142], ["N", 0.6693, 0.1661, 0.0134], ["N", 0.8357, 0.5042, 0.014], ["N", 0.9978, 0.828, 0.0132], ["N", 0.0001, 0.3328, 0.0136], ["Ga", 0.1669, 0.6673, 0.0562], ["Ga", 0.3345, 0.0003, 0.0557], ["Ga", 0.1668, 0.167, 0.0557], ["Ga", 0.3329, 0.4995, 0.0561], ["Ga", 0.5005, 0.835, 0.0553], ["Ga", 0.4995, 0.333, 0.0563], ["Ga", 0.6681, 0.667, 0.0559], ["Ga", 0.8333, 0.0004, 0.056], ["Ga", 0.667, 0.1657, 0.0556], ["Ga", 0.834, 0.5018, 0.0559], ["Ga", 0.999, 0.8314, 0.0554], ["Ga", 0.9999, 0.3328, 0.0556], ["N", 0.0, 0.5, 0.0698], ["N", 0.1667, 0.8333, 0.0698], ["N", 0.0, 0.0, 0.0698], ["N", 0.1667, 0.3333, 0.0698], ["N", 0.3333, 0.6667, 0.0698], ["N", 0.3333, 0.1667, 0.0698], ["N", 0.5, 0.5, 0.0698], ["N", 0.6667, 0.8333, 0.0698], ["N", 0.5, 0.0, 0.0698], ["N", 0.6667, 0.3333, 0.0698], ["N", 0.8333, 0.6667, 0.0698], ["N", 0.8333, 0.1667, 0.0698], ["Ga", 0.0, 0.5, 0.112], ["Ga", 0.1667, 0.8333, 0.112], ["Ga", 0.0, 0.0, 0.112], ["Ga", 0.1667, 0.3333, 0.112], ["Ga", 0.3333, 0.6667, 0.112], ["Ga", 0.3333, 0.1667, 0.112], ["Ga", 0.5, 0.5, 0.112], ["Ga", 0.6667, 0.8333, 0.112], ["Ga", 0.5, 0.0, 0.112], ["Ga", 0.6667, 0.3333, 0.112], ["Ga", 0.8333, 0.6667, 0.112], ["Ga", 0.8333, 0.1667, 0.112], ["N", 0.1667, 0.6667, 0.1258], ["N", 0.3333, 1.0, 0.1258], ["N", 0.1667, 0.1667, 0.1258], ["N", 0.3333, 0.5, 0.1258], ["N", 0.5, 0.8333, 0.1258], ["N", 0.5, 0.3333, 0.1258], ["N", 0.6667, 0.6667, 0.1258], ["N", 0.8333, 1.0, 0.1258], ["N", 0.6667, 0.1667, 0.1258], ["N", 0.8333, 0.5, 0.1258], ["N", 0.0, 0.8333, 0.1258], ["N", 1.0, 0.3333, 0.1258], ["Ga", 0.1667, 0.6667, 0.1681], ["Ga", 0.3333, 1.0, 0.1681], ["Ga", 0.1667, 0.1667, 0.1681], ["Ga", 0.3333, 0.5, 0.1681], ["Ga", 0.5, 0.8333, 0.1681], ["Ga", 0.5, 0.3333, 0.1681], ["Ga", 0.6667, 0.6667, 0.1681], ["Ga", 0.8333, 1.0, 0.1681], ["Ga", 0.6667, 0.1667, 0.1681], ["Ga", 0.8333, 0.5, 0.1681], ["Ga", 0.0, 0.8333, 0.1681], ["Ga", 1.0, 0.3333, 0.1681], ["N", 0.0, 0.5, 0.1819], ["N", 0.1667, 0.8333, 0.1819], ["N", 0.0, 0.0, 0.1819], ["N", 0.1667, 0.3333, 0.1819], ["N", 0.3333, 0.6667, 0.1819], ["N", 0.3333, 0.1667, 0.1819], ["N", 0.5, 0.5, 0.1819], ["N", 0.6667, 0.8333, 0.1819], ["N", 0.5, 0.0, 0.1819], ["N", 0.6667, 0.3333, 0.1819], ["N", 0.8333, 0.6667, 0.1819], ["N", 0.8333, 0.1667, 0.1819], ["Ga", 0.0, 0.5, 0.2241], ["Ga", 0.1667, 0.8333, 0.2241], ["Ga", 0.0, 0.0, 0.2241], ["Ga", 0.1667, 0.3333, 0.2241], ["Ga", 0.3333, 0.6667, 0.2241], ["Ga", 0.3333, 0.1667, 0.2241], ["Ga", 0.5, 0.5, 0.2241], ["Ga", 0.6667, 0.8333, 0.2241], ["Ga", 0.5, 0.0, 0.2241], ["Ga", 0.6667, 0.3333, 0.2241], ["Ga", 0.8333, 0.6667, 0.2241], ["Ga", 0.8333, 0.1667, 0.2241], ["N", 0.1667, 0.6667, 0.2379], ["N", 0.3333, 1.0, 0.2379], ["N", 0.1667, 0.1667, 0.2379], ["N", 0.3333, 0.5, 0.2379], ["N", 0.5, 0.8333, 0.2379], ["N", 0.5, 0.3333, 0.2379], ["N", 0.6667, 0.6667, 0.2379], ["N", 0.8333, 1.0, 0.2379], ["N", 0.6667, 0.1667, 0.2379], ["N", 0.8333, 0.5, 0.2379], ["N", 0.0, 0.8333, 0.2379], ["N", 1.0, 0.3333, 0.2379], ["H", 0.3333, 1.0, 0.2599], ["H", 0.1667, 0.1667, 0.2599], ["H", 0.3333, 0.5, 0.2599], ["H", 0.5, 0.8333, 0.2599], ["H", 0.6667, 0.6667, 0.2599], ["H", 0.6667, 0.1667, 0.2599], ["H", 0.8333, 0.5, 0.2599], ["H", 0.0, 0.8333, 0.2599], ["H", 1.0, 0.3333, 0.2599], ["O", 0.1218, 0.8904, 0.7638], ["O", 0.5745, 0.1492, 0.7014], ["O", 0.6681, 0.6659, 0.6901], ["O", 0.3374, 0.6861, 0.6487], ["Ga", 0.0147, 0.322, 0.6646], ["O", 0.4328, 0.574, 0.9115], ["N", 0.2967, 0.6732, 0.8603], ["O", 0.3731, 0.5255, 0.6901], ["Ga", 0.9641, 0.0423, 0.8302], ["O", 0.3442, 0.1909, 0.6436], ["N", 0.8337, 0.1553, 0.9566], ["O", 0.737, 0.4659, 0.6995], ["O", 0.6763, 0.8256, 0.961], ["Hf", 0.6448, 0.6445, 0.9192], ["Ga", 0.4205, 0.6677, 0.8306], ["Hf", 0.6293, 0.478, 0.8479], ["Hf", 0.4902, 0.1004, 0.7704], ["Ga", 0.036, 0.2265, 0.7268], ["Ga", 0.2752, 0.554, 0.7194], ["Ga", 0.8409, 0.4958, 0.9417], ["Hf", 0.1611, 0.7405, 0.753], ["O", 0.5319, 0.375, 0.9095], ["Ga", 0.6316, 0.0286, 0.7124], ["O", 0.9618, 0.9545, 0.6492], ["Hf", 0.1486, 0.649, 0.6723], ["O", 0.1005, 0.4616, 0.6941], ["O", 0.6502, 0.3443, 0.6455], ["N", 0.4628, 0.2676, 0.7518], ["Hf", 0.1285, 0.0877, 0.8863], ["N", 0.3208, 0.066, 0.8977], ["Hf", 0.6889, 0.7598, 0.7291], ["O", 0.7317, 0.8386, 0.9074], ["O", 0.5129, 0.0434, 0.9557], ["Ga", 0.2899, 0.255, 0.7539], ["O", 0.2236, 0.3334, 0.8749], ["Ga", 0.5889, 0.3129, 0.7184], ["O", 0.3451, 0.0636, 0.7997], ["O", 0.3698, 0.889, 0.7591], ["O", 0.3055, 0.3444, 0.7887], ["Ga", 0.8599, 0.6245, 0.7209], ["O", 0.4426, 0.2979, 0.8501], ["O", 0.9651, 0.1682, 0.6917], ["Ga", 0.4999, 0.1792, 0.6624], ["O", 0.4732, 0.5367, 0.8421], ["O", 0.0203, 0.6693, 0.91], ["Ga", 0.6173, 0.4354, 0.7713], ["O", 0.6877, 0.5864, 0.7468], ["N", 0.8387, 0.3509, 0.9167], ["N", 0.7335, 0.6167, 0.8826], ["O", 0.6713, 0.8466, 0.6415], ["O", 0.4576, 0.2958, 0.6902], ["O", 0.0753, 0.2373, 0.8159], ["O", 0.1478, 0.8245, 0.8507], ["Hf", 0.0985, 0.5917, 0.8337], ["Hf", 0.9423, 0.7444, 0.8781], ["N", 0.6792, 0.9078, 0.6961], ["Ga", 0.9352, 0.2795, 0.8266], ["O", 0.505, 0.9833, 0.8584], ["O", 0.9613, 0.5773, 0.7469], ["O", 0.8989, 0.8131, 0.7267], ["Ga", 0.3363, 0.0077, 0.9381], ["Ga", 0.2869, 0.5246, 0.8842], ["O", 0.0074, 0.5179, 0.9612], ["N", 0.8252, 0.658, 0.9526], ["N", 0.1686, 0.3434, 0.958], ["O", 0.2426, 0.5107, 0.8178], ["Ga", 0.8868, 0.4033, 0.7664], ["Hf", 0.6938, 0.9818, 0.7901], ["O", 0.0995, 0.1178, 0.7463], ["O", 0.3496, 0.1705, 0.9596], ["Ga", 0.4866, 0.2276, 0.8837], ["O", 0.9957, 0.1406, 0.9094], ["Ga", 0.8475, 0.3995, 0.8778], ["N", 0.9834, 0.4312, 0.801], ["Ga", 0.0056, 0.8216, 0.9451], ["Ga", 0.8234, 0.0013, 0.6662], ["O", 0.0044, 0.7029, 0.691], ["Ga", 0.6762, 0.5145, 0.6647], ["Hf", 0.29, 0.3289, 0.8344], ["O", 0.244, 0.7111, 0.7118], ["O", 0.2236, 0.3737, 0.7368], ["Hf", 0.3267, 0.8747, 0.8749], ["O", 0.9961, 0.3917, 0.859], ["O", 0.7918, 0.9175, 0.7616], ["O", 0.617, 0.1195, 0.8021], ["O", 0.4975, 0.4945, 0.9605], ["N", 0.6664, 0.2924, 0.8613], ["N", 0.8054, 0.0842, 0.8281], ["O", 0.9789, 0.9678, 0.9618], ["Ga", 0.6973, 0.2026, 0.944], ["O", 0.4935, 0.0269, 0.6462], ["O", 0.8605, 0.1641, 0.6445], ["Hf", 0.1761, 0.6739, 0.9358], ["O", 0.9873, 0.9403, 0.8009], ["O", 0.1806, 0.1093, 0.8424], ["O", 0.1705, 0.3267, 0.6452], ["O", 0.9222, 0.5754, 0.8537], ["O", 0.4806, 0.6943, 0.736], ["O", 0.1498, 0.7311, 0.7995], ["Hf", 0.0134, 0.3098, 0.9299], ["Ga", 0.4232, 0.7528, 0.7675], ["N", 0.1803, 0.8501, 0.9586], ["O", 0.7027, 0.3272, 0.7571], ["Hf", 0.1505, 0.3994, 0.7817], ["O", 0.8277, 0.6519, 0.6433], ["O", 0.0316, 0.9084, 0.9095], ["N", 0.5154, 0.5216, 0.6453], ["O", 0.336, 0.8298, 0.915], ["O", 0.1381, 0.8018, 0.6445], ["O", 0.6327, 0.0391, 0.752], ["Hf", 0.16, 0.9226, 0.8105], ["Ga", 0.9767, 0.9336, 0.759], ["O", 0.32, 0.6514, 0.9616], ["Hf", 0.8315, 0.9749, 0.9381], ["Ga", 0.9814, 0.8011, 0.6607], ["Ga", 0.648, 0.1322, 0.8418], ["O", 0.6739, 0.4924, 0.8072], ["O", 0.1571, 0.5028, 0.9127], ["Hf", 0.5282, 0.7057, 0.6686], ["Hf", 0.351, 0.3625, 0.6659], ["Ga", 0.5061, 0.3328, 0.9475], ["O", 0.2364, 0.5956, 0.7617], ["Ga", 0.334, 0.5003, 0.9464], ["N", 0.5253, 0.7974, 0.8015], ["N", 0.6735, 0.346, 0.9614], ["O", 0.9647, 0.2894, 0.7549], ["O", 0.0185, 0.4828, 0.645], ["O", 0.9561, 0.9324, 0.8618]]}, "definitions": "The barrier for holes is the channel's valence edge less the insulator's, and that for electrons is the insulator's conduction edge less the channel's. By our own rule, the glass's valence edge passes over one filled level for every 20 anions, which in oxides usually puts it 0.2 to 0.7 eV under the highest, and with nitrogen can put it further. Its conduction edge passes over up to as many empty levels that are spread over fewer than ten atoms.", "run_times": ["r²SCAN and HSE06 on the channel's crystal (4 atoms): 11 s on 16 vCPUs (Intel Xeon).", "melt, quench and vibrations of the glass with PET-MAD, 6 runs (115 atoms): 1,397 to 2,280 s each on 4 vCPUs (AMD EPYC, Intel Xeon).", "r²SCAN relaxation of the glass in the DFT code, 6 runs (115 atoms): 350 to 626 s each on 16 vCPUs (Intel Xeon).", "levels of the glass in the DFT code, once with HSE06 and twice with dielectric-dependent PBE0, 6 runs (115 atoms): 727 to 950 s each on 16 vCPUs (Intel Xeon).", "melt and quench of the insulator on the channel with PET-MAD, 10 runs (296 atoms): 914 to 2,823 s each on 16 vCPUs (AMD EPYC, Intel Xeon).", "r²SCAN relaxation of the stack in the DFT code, 10 runs (386 atoms): 538 to 1,418 s each on 16 vCPUs (Intel Xeon)."]}